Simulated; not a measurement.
{"formula": "KLi2NbSe4", "space_group": "I-42m", "property": "band gap", "method": {"name": "HSE06, without phonons or spin–orbit coupling, but for the values that name the coupling", "program": "dft", "known_error": "In our tests on 150 semiconductors to which it gave 1 to 4 eV, HSE06 missed the measured gap by 0.3 eV on average, and was up to about 1 eV too narrow in ionic ones."}, "notes": ["Coordinates of k are in the reciprocal axes of the conventional cell."], "structure": {"cell": {"a": 7.007, "c": 8.65}, "sites": [["K", "2a", 0, 0, 0], ["Li", "4d", 0, 0.5, 0.25], ["Nb", "2b", 0, 0, 0.5], ["Se", "8i", 0.1987, 0.1987, 0.3402]], "relaxed_in": "r²SCAN+rVV10", "starting_structure": "a calculated one from the Alexandria database"}, "values": {"band_gap_eV": 2.34, "gap_type": "direct", "valence_top_at": "zone-boundary point k = (0, 0, 1)", "conduction_bottom_at": "zone-boundary point k = (0, 0, 1)", "least_direct_gap_eV": 2.34, "band_gap_with_spin_orbit_eV": 2.29}, "ground_state": {"method": "r²SCAN+rVV10", "program": "dft", "energy_above_hull_meV_per_atom": 47, "band_gap_eV": 1.82, "magnetic_order": "none"}, "notes_on_the_results": {"notes": ["The gap with spin–orbit coupling is HSE06's, less the 0.05 eV that the coupling takes from the gap in r²SCAN on this structure."]}, "run_times": {"this_property": ["HSE06 single point with band energies (8 atoms, 75 k-points, bands at 4 k-points): 19 s on 16 vCPUs (AMD EPYC).", "r²SCAN single point, 2 runs (8 atoms): 5 s (75 k-points) and 8 s (192 k-points) on 4 vCPUs (Intel Xeon).", "r²SCAN single point with band energies, 2 runs (8 atoms, 75 k-points): 7 s (bands at 12 k-points) and 12 s (bands at 59 k-points) on 4 vCPUs (Intel Xeon).", "r²SCAN+SOC single point with band energies (8 atoms, 75 k-points, with a search for the band edges over many further k-points): 15 s on 16 vCPUs (Intel Xeon).", "Together these used 11 vCPU-minutes.", "Of these, the runs added for a study of the band edges with spin–orbit coupling (methods run: r²SCAN, r²SCAN+SOC) used 6.1 vCPU-minutes.", "A calculation may also rest on runs that weren't added for it."]}}